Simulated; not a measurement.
{"formula": "C8H7O2RbTe", "space_group": "P2_1/c", "property": "band gap", "method": {"name": "HSE06, without phonons or spin–orbit coupling, but for the values that name the coupling", "program": "dft", "known_error": "In our tests on 150 semiconductors to which it gave 1 to 4 eV, HSE06 missed the measured gap by 0.3 eV on average, and was up to about 1 eV too narrow in ionic ones."}, "notes": ["The change that spin–orbit coupling makes to the gap is from HSE06 made self-consistent with it.", "In our tests on 16 gaps under 4 eV, HSE06 with the coupling was 0.2 eV narrower than measured on average, and it can be 1 eV narrower in an ionic crystal.", "Coordinates of k are in the reciprocal axes of the conventional cell."], "values": {"band_gap_eV": 2.64, "gap_type": "indirect", "valence_top_at": "Γ", "conduction_bottom_at": "zone-boundary point k = (0.5, 0.5, 0)", "least_direct_gap_eV": 2.74, "least_direct_gap_at": "zone-boundary point k = (0.5, 0, 0)", "band_gap_with_spin_orbit_eV": 2.57, "least_direct_gap_with_spin_orbit_eV": 2.7}, "structure": {"cell": {"a": 5.312, "b": 7.883, "c": 22.956, "beta": 95.85}, "sites": [["Rb", "4e", 0.2026, 0.2293, 0.0096], ["H", "4e", 0.1327, 0.712, 0.197], ["H", "4e", 0.1303, 0.251, 0.7232], ["H", "4e", 0.196, 0.6471, 0.105], ["H", "4e", 0.371, 0.721, 0.5606], ["H", "4e", 0.4324, 0.7131, 0.6387], ["H", "4e", 0.4592, 0.4768, 0.2274], ["H", "4e", 0.499, 0.6738, 0.3126], ["C", "4e", 0.0074, 0.1882, 0.806], ["C", "4e", 0.0382, 0.0821, 0.8547], ["C", "4e", 0.1589, 0.1669, 0.7606], ["C", "4e", 0.218, 0.5499, 0.3571], ["C", "4e", 0.2588, 0.6604, 0.4095], ["C", "4e", 0.2876, 0.7294, 0.6018], ["C", "4e", 0.3394, 0.0386, 0.7626], ["C", "4e", 0.3633, 0.5707, 0.3103], ["O", "4e", 0.1052, 0.5949, 0.5994], ["O", "4e", 0.2798, 0.597, 0.4592], ["Te", "4e", 0.2647, 0.5752, 0.8942]], "relaxed_in": "r²SCAN+rVV10", "starting_structure": "a measured one from the Crystallography Open Database"}, "ground_state": {"method": "r²SCAN+rVV10", "program": "dft", "energy_above_hull_meV_per_atom": 238, "band_gap_eV": 1.94, "band_gap_with_spin_orbit_eV": 1.89, "magnetic_order": "none"}, "notes_on_the_results": {"notes": ["The remaining notes are on the crystal's structure and ground state.", "Its volume ends 6% smaller than in the measured structure from which it began. The calculation leaves out thermal and zero-point expansion."]}, "run_times": {"this_property": ["HSE06 single point with band energies, 2 runs (76 atoms, 8 k-points): 28 s (bands at 1 k-point) and 57 s (bands at 6 k-points) on 32 vCPUs (AMD EPYC).", "HSE06+SOC single point with band energies (76 atoms, 8 k-points, bands at 1 k-point): 2.8 min on 32 vCPUs (AMD EPYC).", "Together these used 2.2 vCPU-hours."]}}